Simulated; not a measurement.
{"formula": "FeAs2", "space_group": "Pnnm", "property": "point defect", "of": {"defect": "Ge on As's site"}, "method": {"name": "HSE06 supercell at one k-point, with the atoms held where r²SCAN left them after a search in PBEsol, and corrected for its size", "program": "VASP 6.6.1, with our DFT code for the band gap and the permittivities, and pydefect 0.10.1 for the correction"}, "notes": ["Charges from +3 to −1 were calculated, in a supercell of 48 atoms whose images lie 9.8 Å apart. There, at one mean-value k-point, away from Γ, VASP relaxed 15 defect structures with PBEsol, and then, with r²SCAN, the best at each charge that the defect held. A relaxation stops, often at its first step in the second functional, once it is predicted to gain under 4 meV more in the first or 8 meV in the second, and that gain is counted. One that runs out of steps may have up to 50 meV left. The size correction (after Kumagai and Oba) uses a static permittivity of 31 to 42 by axis.", "Only the nearest neighbours are listed, so longer bonds may be left out.", "HSE06 may make the gap of a non-magnetic compound of Fe far too wide, as it does pyrite's by over 1 eV, so levels may lie nearer one edge or both than is given."], "caution": "Some of these results are doubtful; see the notes after them.", "values": {"host_band_gap_eV": 1.31, "stable_charges": null, "transition_levels": [{"charges": "+1/0", "above_valence_band_eV": null, "below_conduction_band_eV": null}]}, "structure": {"cell": {"a": 5.25, "b": 5.966, "c": 2.873}, "sites": [["Fe", "2a", 0, 0, 0], ["As", "4g", 0.1787, 0.363, 0]], "relaxed_in": "r²SCAN", "starting_structure": "a measured one from the Crystallography Open Database"}, "ground_state": {"method": "r²SCAN", "program": "our DFT code", "energy_above_hull_meV_per_atom": 0, "magnetic_order": "none"}, "notes_on_the_results": {"notes": ["VASP then ran HSE06 on three of the defect's structures and on the perfect cell, with the atoms held. Those are the states that were stable in r²SCAN or might become so, and the hybrid hasn't tested any other charge. The valence-band top is the perfect cell's highest level, moved by r²SCAN's step from its k-point to the true top, and the gap of 1.3 eV is HSE06's by our DFT code.", "A charge of +2 isn't counted, since in r²SCAN the last carrier at +2 lies on the host, and is repelled by the defect.", "As the Fermi level rises through the gap, the defect's charge seems to go from +2 to +1, then 0. (+2/+1) isn't settled: at a charge of +1, a further electron may well be held like the one before it, but this method can't show by how much. (+1/0) isn't settled: at a charge of +1, a further electron may well be held like the one before it, but this method can't show by how much. It isn't known whether the defect can turn negative.", "Counting from the valence-band top, the study from r²SCAN's energies, in the same gap, has (+2/+1) at 0.35 eV; (+1/−1) unsettled at 0.44 eV. Not all of that study's levels are settled.", "At a charge of +2, with one unpaired electron, it has 3 Fe at 2.30 to 2.36 Å and 2 As at 2.85 Å, where As had 3 Fe at 2.36 Å and 3 As at 2.49 to 2.87 Å (of which 1 As is now 3.11 Å away), and lies 0.3 Å off the site.", "At a charge of +2, HSE06 leaves a force of 1.2 eV/Å, net of any in the perfect cell, on an atom, so that state might gain up to some tenths of an eV by relaxing.", "At a charge of +2 the host's own atoms have taken moments in the hybrid, which the runs without spin lack. That can make it far too stable, so these levels and energies can't be trusted. Not every starting structure settled in the search for a distortion that traps a hole at a charge of −1, so a lower state at a charge of 0 may have been missed.", "These further numbers aren't settled. By HSE06's own states, at +2, +1 and −1, (+2/+1) lies 1.82 eV inside the conduction band.", "The remaining notes are on the crystal's structure and ground state.", "At its size, the gap in r²SCAN is typically 20 to 40% too narrow, by our tests, and can be under half the real one."], "on_the_method": {"known_error": "Only two deep acceptors' levels were checked, which were 0.06 and 0.13 eV deeper than measured."}}, "run_times": {"this_property": ["Our DFT code, r²SCAN single point (6 atoms, 108 k-points): 5 s on 4 vCPUs (AMD EPYC).", "Our DFT code, HSE06 single point with band energies (6 atoms, 250 k-points, bands at 5 k-points): 1.9 min on 16 vCPUs (AMD EPYC).", "Our DFT code, r²SCAN single point with band energies (6 atoms, 250 k-points, bands at 4 k-points): 8 s on 4 vCPUs (AMD EPYC).", "Our DFT code, r²SCAN DFPT Γ-point phonons, permittivity and Born charges with their ground state (6 atoms, 440 k-points, further k-points of its own for the field's response): 33 s on 16 vCPUs (AMD EPYC).", "pydefect, finite-size charge corrections, 18 runs: 1 to 3 s each on 4 vCPUs (AMD EPYC), summing to 39 s.", "Its runs, timed or not, include those on the perfect crystal, and the semilocal search for the defect's structures."]}}